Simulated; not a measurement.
{"formula": "Zr3SiC2", "space_group": "P6_3/mmc", "property": "band gap", "method": {"name": "HSE06, without phonons or spin–orbit coupling", "program": "dft", "known_error": "In our tests HSE06 closed several narrow gaps, of up to 0.3 eV, and an optical one of 0.75 eV. A zero can also be false where the real crystal has a lower symmetry."}, "structure": {"cell": {"a": 3.345, "c": 18.844}, "sites": [["Zr", "2a", 0, 0, 0], ["Zr", "4f", "1/3", "2/3", 0.1387], ["Si", "2b", 0, 0, 0.25], ["C", "4f", "1/3", "2/3", 0.5743]], "relaxed_in": "r²SCAN", "starting_structure": "a calculated one from the Alexandria database"}, "values": {"band_gap_eV": 0.0}, "ground_state": {"method": "r²SCAN", "program": "dft", "energy_above_hull_meV_per_atom": 76, "band_gap_eV": 0.0, "magnetic_order": "none"}, "run_times": {"this_property": ["HSE06 single point with band energies (12 atoms, 128 k-points, bands at 3 k-points): 85 s on 16 vCPUs (AMD EPYC)."]}}